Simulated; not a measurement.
{"formula": "BaV2(P2O7)2", "space_group": "C2/c", "property": "relaxed structure and formation energy", "method": {"name": "r²SCAN+U (U = 1 eV on V)", "program": "dft", "known_error": "On oxides and halides with a U in our tests, it missed measured formation enthalpies by 0.03 eV per atom and volumes by 1% on average. Its competing phases and elements may have used one too. Put on one zero, their energies agreed within 0.13 meV per atom in nine of ten, but about one magnetic run in fifty ended in another state."}, "notes": ["A learned potential took the relaxation's first steps, and DFT finished it. No distortion of lower symmetry was looked for, except any that an order of spins or orbitals brings, so the crystal may be unstable against one.", "The hull is built from a list of measured and predicted phases of these elements, in the same method. Most of those were relaxed by a learned potential and then loosely by DFT, which in a few left the potential's cell as it was.", "The energies of the metals with a U, and of O₂, F₂ and Cl₂, each have a shift that is fitted to measured formation enthalpies.", "A label such as V1 counts that element's sites, in the structure's order.", "The formation energy is relative to bcc Ba, V's fitted energy, black P (measured enthalpies usually start from red P or else from white P, which lies higher) and O₂'s fitted energy.", "A real form can lie above another if it is made at high pressure or temperature. DFT can also misrank two forms, as r²SCAN puts rutile above anatase, and hcp Co above bcc.", "In our tests on oxides, the gap in r²SCAN with a U missed measured ones by 0.5 eV on average, and was about as often too wide as too narrow.", "r²SCAN+U can choose the wrong magnetic order, or give one to a crystal that really has none."], "caution": "Some of these results are doubtful; see the notes after them.", "structure": {"cell": {"a": 10.663, "b": 10.467, "c": 9.731, "beta": 102.7}, "sites": [["Ba", "4c", 0.25, 0.25, 0], ["V", "4a", 0, 0, 0], ["V", "4e", 0, 0.4512, 0.25], ["P", "8f", 0.0603, 0.3107, 0.5568], ["P", "8f", 0.2192, 0.0436, 0.2999], ["O", "8f", 0.0232, 0.1741, 0.5819], ["O", "8f", 0.0328, 0.4006, 0.8915], ["O", "8f", 0.0669, 0.3342, 0.4054], ["O", "8f", 0.1294, 0.0831, 0.164], ["O", "8f", 0.153, 0.0085, 0.4175], ["O", "8f", 0.1828, 0.4407, 0.2098], ["O", "8f", 0.1999, 0.3264, 0.6561]], "relaxed_in": "r²SCAN+U (U = 1 eV on V)", "before_relaxation": {"source": "a measured one from the Crystallography Open Database", "space_group": "C2/c", "cell": {"a": 10.621, "b": 10.469, "c": 9.706, "beta": 103.07}, "sites": [["Ba", "4c", 0.25, 0.25, 0], ["V", "4a", 0, 0, 0], ["V", "4e", 0, 0.452, 0.25], ["P", "8f", 0.0606, 0.3105, 0.5571], ["P", "8f", 0.219, 0.0429, 0.2985], ["O", "8f", 0.0226, 0.1742, 0.5823], ["O", "8f", 0.0323, 0.4008, 0.8927], ["O", "8f", 0.0673, 0.3348, 0.4063], ["O", "8f", 0.1295, 0.0819, 0.1607], ["O", "8f", 0.1495, 0.0075, 0.4126], ["O", "8f", 0.1825, 0.4407, 0.2114], ["O", "8f", 0.2005, 0.3276, 0.6567]]}}, "values": {"formation_energy_eV_per_atom": -2.705, "energy_above_hull_meV_per_atom": 6, "band_gap_eV": 1.52, "gap_is_direct": true, "least_direct_gap_eV": 1.52, "density_g_per_cm3": 3.68, "volume_Å3_per_atom": 12.61, "magnetic_order": "ferrimagnetic", "kind_of_order_is_decided_in_this_method": true, "net_moment_μB_per_formula_unit": 2.0, "dimensions_of_bonding": 3, "is_polar": false, "nearest_neighbours_Å": {"P–O": 1.51, "V–O": 1.95, "Ba–O": 2.81}, "neighbours": {"Ba": "12 O at 2.81 to 3.37 Å [2 more O at 3.80 Å]", "V1 and V2": "6 O at 1.95 to 2.07 Å [VO₆ octahedron, angles 82 to 102°]", "P1 and P2": "4 O at 1.51 to 1.62 Å", "O1, O2, O4, O5 and O6": "1 P at 1.51 to 1.53 Å, 1 V at 1.97 to 2.07 Å (P–O–V 131 to 152°) and 1 Ba at 2.81 to 3.05 Å", "O3": "1 P at 1.51 Å and 1 V at 1.95 Å (P–O–V 140°)", "O7": "2 P at 1.60 and 1.62 Å (128° apart) and 1 Ba at 3.37 Å"}, "shortest_distances_of_other_pairs_Å": {"Ba–P": 3.29, "Ba–V": 3.74}, "lowest_mixture_of_other_formulas": [{"formula": "VPO4", "space_group": "Cmcm", "share_of_atoms": 0.571, "formation_energy_eV_per_atom": -2.574, "structure_is_from": "the Materials Project"}, {"formula": "BaP2O6", "space_group": "P2_1/c", "share_of_atoms": 0.429, "formation_energy_eV_per_atom": -2.836, "structure_is_from": "the Materials Project"}], "energy_above_that_mixture_meV_per_atom": -19}, "measured": ["Measured at an unlisted temperature: a = 10.621 Å, b = 10.469 Å, c = 9.706 Å and β = 103.07° (Acta Crystallographica C 47, 2437, 1991; COD 1001510). The relaxed volume is 0.8% larger. In the measured cell, the relaxed fractional coordinates put every atom within 0.06 Å of its measured place.", "Measured: volume 12.52 Å³/atom (diffraction)."], "notes_on_the_results": {"notes": ["The lowest orders that were compared lie within 1 meV per magnetic atom of each other, so in this method the crystal would order only below about 10 K, if at all, unless other pairs of spins couple more strongly.", "Through its 12 O, Ba shares faces with 2 V, edges with 6 P, and corners with 4 V and 2 P. Through its 6 O, V1 shares faces with 2 Ba, and corners with 6 P. Through its 6 O, V2 shares corners with 4 Ba and 6 P. Through its 4 O, P1 shares an edge with 1 Ba, and corners with 1 Ba, 3 V and 1 P (P–O–P 128°). Through its 4 O, P2 shares edges with 2 Ba, and corners with 3 V and 1 P (P–O–P 128°).", "The crystal lies 6 meV per atom above another structure of this formula, one from the Materials Project in space group P-1. That structure has a formation energy of −2.711 eV per atom and 13.6 Å³ per atom, and is listed with 21 atoms in its primitive cell. On its own mesh of k-points, that structure's gap is 1.6 eV in r²SCAN+U (a full calculation may find another magnetic order, and a gap that differs by about 1 eV). The Materials Project or the COD lists a sample in that space group.", "Occupations of the d shells' natural orbitals, out of 1 for each spin, with U = 1 eV on V: V1, majority 0.99 × 2, 0.24, 0.19, 0.12 and minority 0.20, 0.18, 0.09, 0.07, 0.06; V2, majority 0.99 × 2, 0.23, 0.20, 0.14 and minority 0.19, 0.18, 0.10, 0.06, 0.05.", "The electrons with a U may settle in several states, and this is the lowest that a search found in this cell.", "The band gap is direct, at Γ. Both edges of the gap belong to the majority spin. The valence bands are as high at the zone-boundary point k = (0.5, 0.5, 0), to within 0.01 eV. Here k is in the reciprocal axes of the conventional cell."]}, "run_times": {"relaxation_and_ground_state": ["The learned potential PET-OMat, first guess at the structure, which DFT may not use (42 atoms): 13 s on 4 vCPUs (AMD EPYC).", "r²SCAN+U single point, 20 runs (spin-polarised): from 12 s (42 atoms, 12 k-points, light settings) to 3.5 min (42 atoms, 75 k-points) on 16 vCPUs (AMD EPYC), summing to 14 min.", "r²SCAN+U single point (42 atoms, 18 k-points, light settings): 24 s on 4 vCPUs (AMD EPYC).", "r²SCAN+U search for the lowest filling of the orbitals (42 atoms, 9 k-points, spin-polarised, light settings): 6.6 min on 4 vCPUs (AMD EPYC).", "r²SCAN+U search for the lowest filling of the orbitals (42 atoms, 9 k-points, spin-polarised, light settings): 23 s on 16 vCPUs (AMD EPYC).", "r²SCAN+U relaxation (42 atoms, 18 k-points, spin-polarised, 16 steps): 1.7 min on 16 vCPUs (AMD EPYC).", "r²SCAN+U single point with band energies, 2 runs (42 atoms, 75 k-points, spin-polarised): 85 s (bands at 38 k-points) and 1.8 min (bands at 87 k-points) on 16 vCPUs (AMD EPYC).", "Together these used 5.7 vCPU-hours."]}}